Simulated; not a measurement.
{"formula": "Nb3AuN", "space_group": "Cmcm", "property": "optical response and colour of a metal", "method": {"name": "r²SCAN", "program": "dft", "known_error": "In our tests on 21 metals, its reflectance near 633 nm missed the measured one by 4 percentage points in the median, but by 19 to 28 in copper, TiN and AuAl₂, and in an earlier test by 38 in VN."}, "notes": ["The spectrum is that of independent particles, without local fields or spin–orbit coupling. The free electrons' damping isn't calculated, but taken as 0.1 eV. The transitions between bands are smeared by 0.1 eV, and their lifetimes, which would smooth peaks and dips, are left out.", "A reflectance is a flat surface's at normal incidence, and the colour is that of its mirror reflection in daylight. They and ε are means over polarisations. The film is free-standing and has that mean ε, and the sunlight is AM1.5G. The sphere is far smaller than the wavelength, and a value for a range is a mean over photon energy.", "r²SCAN puts the filled d bands of Au too high, so any transitions from them begin too low, in a true metal by some tenths of an eV.", "The lowest plasmon is taken as the first energy at which ε₁ rises through zero with an ε₂ under 2, or under 5 if that zero is sharp. The strongest peak of energy loss can lie far higher. Over 8 eV ε₁ often grazes zero, so the plasmon can be many eV wide, and another zero could have counted. Its energy hasn't been tested against measurement."], "structure": {"cell": {"a": 3.192, "b": 10.945, "c": 8.769}, "sites": [["Nb", "4c", 0, 0.0305, 0.25], ["Nb", "8f", 0, 0.375, 0.033], ["Au", "4c", 0, 0.751, 0.25], ["N", "4a", 0, 0, 0]], "relaxed_in": "r²SCAN", "starting_structure": "a calculated one from the Alexandria database"}, "values": {"unscreened_plasma_energy_of_free_electrons_eV": 3.06, "least_unscreened_plasma_energy_over_polarisations_eV": 2.55, "polarisation_of_plasmon_and_onset": "along a", "lowest_plasmon_eV": 16.13, "interband_onset_eV": null, "reflectance_percent": {"450 nm": 55, "550 nm": 56, "633 nm": 56, "650 nm": 57}, "permittivity_at_633_nm": {"ε1": 2.8, "ε2": 26}, "interband_ε2": {"0.5 eV": 69, "0.75 eV": 52, "1 eV": 38, "1.25 eV": 37, "1.5 eV": 31, "2 eV": 26, "3 eV": 19, "5 eV": 9.1}, "colour_CIELAB": {"L*": 79, "a*": 0, "b*": 1, "C*": 1}, "sunlight_absorbed_by_an_opaque_piece_percent": 41, "daylight_through_a_10_nm_film_percent": 18, "width_of_hyperbolic_range_eV": 0.0, "absorption_of_a_small_sphere_in_water_um2_per_um3": {"400 to 700 nm": 12, "700 to 1350 nm": 4.0}, "mean_interband_ε2_from_800_to_2500_nm": 43}, "ground_state": {"method": "r²SCAN", "program": "dft", "energy_above_hull_meV_per_atom": 56, "magnetic_order": "none"}, "notes_on_the_results": {"notes": ["The free electrons' plasma energy is 3.06 eV (3.5 along a, 2.5 along b and 3.1 along c). The plasmon is given for light polarised along a, where the crystal conducts best. That polarisation's ε₁ first rises through zero at 0.87 eV, but with an ε₂ of 46 that is too damped to count as a plasmon. The lowest zero that is sharp, or has little loss, is the plasmon at 16.13 eV.", "For light polarised along a, the ε₂ of the transitions between bands is already over 1 at 0.3 eV, the lowest energy that is looked at, so no onset is given. A clear window, in which it stays under 1 just above the plasmon, is looked for only where the plasmon lies under 5 eV.", "At 633 nm, depending on the polarisation, it reflects 57% along a, 59% along b and 52% along c, a contrast of 7 points.", "The absorption of a small sphere of it in water has no strong, clear peak between 0.5 and 5 eV, but rises to 59 μm² per μm³ by 5 eV. The sphere's plasmon needs ε₁ near −3.5 and a small ε₂.", "From 5.83 eV to 7.23 eV, ε₁ is negative for one polarisation and positive for another, and that is the widest of several such stretches. But to count as hyperbolic it has to be larger in size than ε₂ in both, and no such range is 0.05 eV wide. Within that stretch it comes nearest at 6.86 eV, where ε is 1.1 + 7.2i along a, −1.2 + 7.7i along b and −0.64 + 7.8i along c."]}, "run_times": {"this_property": ["r²SCAN single point with independent-particle optics (10 atoms, 432 k-points, 216-point k-mesh for the optics, 141 bands, k·p interpolation between the k-points): 3.0 min on 4 vCPUs (Intel Xeon)."]}}